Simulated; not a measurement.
{"formula": "C6H18N8O6S2", "space_group": "P-1", "property": "electric field gradients and quadrupole couplings", "method": {"name": "r²SCAN+rVV10", "program": "dft", "known_error": "In our tests on 74 crystals, 83 quadrupole couplings of various elements lay typically 10% from the measured ones, and within 25% four times in five, though small ones can be far off."}, "notes": ["The gradients are for atoms at rest. Vzz is the tensor's principal value of largest size. A coupling is the size of eQVzz/h, for the isotope's tabulated quadrupole moment Q (Stone, IAEA, INDC(NDS)-0833, 2021). A site's number counts its element's sites in the structure's order.", "Our tests had no ²H, and no ¹⁴N in a molecule. Where water or a CH₃, NH₃ or NH₄ group turns, a measured coupling is an average, and can be far smaller.", "The remaining notes are on the crystal's structure and ground state.", "In a crystal of molecules, the gap in r²SCAN+rVV10 was typically 35 to 45% narrower than by G₀W₀ in our tests."], "caution": "Some of these results are doubtful; see the notes after them.", "values": {"sites": {"C1": {"Vzz_1e21_V_per_m2": 3.86, "asymmetry": 0.3}, "C2": {"Vzz_1e21_V_per_m2": 2.64, "asymmetry": 0.93}, "C3": {"Vzz_1e21_V_per_m2": 2.44, "asymmetry": 0.63}, "H1": {"Vzz_1e21_V_per_m2": 2.98, "asymmetry": 0.22, "isotope": "2H", "quadrupole_coupling_size_MHz": 0.206, "highest_NQR_line_MHz": 0.165}, "H2": {"Vzz_1e21_V_per_m2": 3.01, "asymmetry": 0.17, "isotope": "2H", "quadrupole_coupling_size_MHz": 0.208, "highest_NQR_line_MHz": 0.165}, "H3": {"Vzz_1e21_V_per_m2": 2.79, "asymmetry": 0.27, "isotope": "2H", "quadrupole_coupling_size_MHz": 0.193, "highest_NQR_line_MHz": 0.158}, "H4": {"Vzz_1e21_V_per_m2": 3.39, "asymmetry": 0.18, "isotope": "2H", "quadrupole_coupling_size_MHz": 0.235, "highest_NQR_line_MHz": 0.186}, "H5": {"Vzz_1e21_V_per_m2": 3.14, "asymmetry": 0.18, "isotope": "2H", "quadrupole_coupling_size_MHz": 0.217, "highest_NQR_line_MHz": 0.173}, "H6": {"Vzz_1e21_V_per_m2": 3.22, "asymmetry": 0.17, "isotope": "2H", "quadrupole_coupling_size_MHz": 0.222, "highest_NQR_line_MHz": 0.176}, "H7": {"Vzz_1e21_V_per_m2": 3.39, "asymmetry": 0.17, "isotope": "2H", "quadrupole_coupling_size_MHz": 0.234, "highest_NQR_line_MHz": 0.185}, "H8": {"Vzz_1e21_V_per_m2": 3.56, "asymmetry": 0.11, "isotope": "2H", "quadrupole_coupling_size_MHz": 0.246, "highest_NQR_line_MHz": 0.192}, "H9": {"Vzz_1e21_V_per_m2": 3.45, "asymmetry": 0.12, "isotope": "2H", "quadrupole_coupling_size_MHz": 0.238, "highest_NQR_line_MHz": 0.186}, "O1": {"Vzz_1e21_V_per_m2": -13.4, "asymmetry": 0.33, "isotope": "17O", "quadrupole_coupling_size_MHz": 8.32, "highest_NQR_line_MHz": 2.45}, "O2": {"Vzz_1e21_V_per_m2": -11.9, "asymmetry": 0.66, "isotope": "17O", "quadrupole_coupling_size_MHz": 7.39, "highest_NQR_line_MHz": 2.07}, "O3": {"Vzz_1e21_V_per_m2": -13.0, "asymmetry": 0.86, "isotope": "17O", "quadrupole_coupling_size_MHz": 8.08, "highest_NQR_line_MHz": 2.19}, "N1": {"Vzz_1e21_V_per_m2": -6.13, "asymmetry": 0.52, "Vzz_axis": "at 86° to the line to its nearest atom, an H", "isotope": "14N", "quadrupole_coupling_size_MHz": 3.03, "highest_NQR_line_MHz": 2.67}, "N2": {"Vzz_1e21_V_per_m2": -8.0, "asymmetry": 0.43, "Vzz_axis": "at 89° to the line to its nearest atom, an H", "isotope": "14N", "quadrupole_coupling_size_MHz": 3.95, "highest_NQR_line_MHz": 3.39}, "N3": {"Vzz_1e21_V_per_m2": -7.08, "asymmetry": 0.47, "Vzz_axis": "at 85° to the line to its nearest atom, an H", "isotope": "14N", "quadrupole_coupling_size_MHz": 3.5, "highest_NQR_line_MHz": 3.03}, "N4": {"Vzz_1e21_V_per_m2": -7.18, "asymmetry": 0.46, "Vzz_axis": "at 89° to the line to its nearest atom, an H", "isotope": "14N", "quadrupole_coupling_size_MHz": 3.55, "highest_NQR_line_MHz": 3.07}, "S": {"Vzz_1e21_V_per_m2": 21.3, "asymmetry": 0.68, "isotope": "33S", "quadrupole_coupling_size_MHz": 35.7, "highest_NQR_line_MHz": 19.2}}}, "structure": {"cell": {"a": 6.879, "b": 7.111, "c": 7.816, "alpha": 112.18, "beta": 90.66, "gamma": 91.78}, "sites": [["C", "2i", 0.0625, 0.4475, 0.0519], ["C", "2i", 0.2081, 0.0979, 0.4413], ["C", "2i", 0.2826, 0.9162, 0.6508], ["H", "2i", 0.1036, 0.3794, 0.5843], ["H", "2i", 0.1155, 0.3095, 0.3436], ["H", "2i", 0.1981, 0.2016, 0.7251], ["H", "2i", 0.2391, 0.0741, 0.9234], ["H", "2i", 0.3243, 0.8258, 0.8614], ["H", "2i", 0.3473, 0.7286, 0.3917], ["H", "2i", 0.3868, 0.6383, 0.5733], ["H", "2i", 0.363, 0.5074, 0.8597], ["H", "2i", 0.426, 0.3991, 0.123], ["O", "2i", 0.0036, 0.4455, 0.2008], ["O", "2i", 0.2178, 0.3695, 0.9739], ["O", "2i", 0.4525, 0.5759, 0.8037], ["N", "2i", 0.1458, 0.2791, 0.4587], ["N", "2i", 0.2287, 0.0774, 0.6091], ["N", "2i", 0.271, 0.9383, 0.8256], ["N", "2i", 0.3413, 0.7449, 0.5266], ["S", "2i", 0.2544, 0.9176, 0.2351]], "relaxed_in": "r²SCAN+rVV10", "starting_structure": "a measured one from the Crystallography Open Database"}, "ground_state": {"method": "r²SCAN+rVV10", "program": "dft", "energy_above_hull_meV_per_atom": 60, "magnetic_order": "none"}, "notes_on_the_results": {"notes": ["By Löwdin's projections, N2's p orbital along the axis of Vzz holds 1.60 electrons, and the two across it 1.24 each on average; N3's p orbital along the axis of Vzz holds 1.63 electrons, and the two across it 1.29 each on average; N4's p orbital along the axis of Vzz holds 1.64 electrons, and the two across it 1.29 each on average. These counts move charge from anions to cations, so they compare only between sites with like neighbours, and to about 0.03 electron. In our tests such counts followed large changes of a gradient, but not always those of about 10%.", "Where the asymmetry is near 1, Vzz's sign and axis say little."]}, "run_times": {"this_property": ["r²SCAN+rVV10 single point with electric field gradients (40 atoms, 120 k-points): 13 s on 16 vCPUs (AMD EPYC).", "r²SCAN+rVV10 single point (40 atoms, 120 k-points): 27 s on 16 vCPUs (Intel Xeon).", "Together these used 11 vCPU-minutes."]}}